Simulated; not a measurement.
{"property": "adsorption energy", "adsorbate": "AlEt3", "adsorbate_name": "triethylaluminium", "adsorbate_formula": "C6H15Al", "surface": "bare rutile SnO₂(110)", "series": ["Adsorption of compounds of Al on bare rutile SnO₂(110), changing the ligands", "Adsorption of AlEt3 on bare oxides, changing the oxide", "Adsorption of AlEt3 on rutile SnO₂(110), changing how the surface is ended"], "definition": "The energy of the slab with one adsorbate, less those of the relaxed clean slab and the free adsorbate, so that a negative one means binding. It has no zero-point, thermal or spin–orbit term.", "method": "Plane-wave PAW DFT, with a dipole correction and Gaussian smearing of 0.01 eV, extrapolated to none. r²SCAN+rVV10 relaxed the slabs at a cutoff of 570 eV with the Γ point. rev-vdW-DF2, RPBE-D3 and HSE06-D3 are self-consistent single points on those structures, at 510 eV. D3 is the dftd3 library's, with zero damping for RPBE and Becke–Johnson damping for HSE06. The free adsorbate is in a box, at Γ, relaxed from a conformer that the learned potential OrbMol chose. The DFT code's cutoffs are the middle of a smooth edge, and its single points have its search for lower electronic states. Its runs with the adsorbate are spin-polarised, with a free moment. This state may have a partly filled band, so it and the clean slab also had single points with a Γ-centred 3×3 mesh. Those raise its energy in r²SCAN+rVV10 by 0.31 eV (11% of the first value), and give the values here. The structures were relaxed on the first mesh, from which the levels, moments and other properties come too. The lowest few structures were ranked again on the denser mesh, which gives the other relaxed structures' energies.", "slab": "The slab was cut from the bulk crystal, with 4 trilayers, of which the lowest 2 are held. Its back is bare and relaxed. Its cell has 96 O and 48 Sn, and one adsorbate on one side, which is 0.78 per nm².", "search": "The learned potential PET-MAD with D3 and another learned potential proposed poses from 240 starts and 48 further moves. DFT took a few steps in 10 trials, and went on to relax 4. The search was for the whole molecule, and didn't look for its reactions, whose products may lie much lower. Starts were put in contact, so a barrier may lie between the gas and a structure here.", "known_errors": "Against 25 measured energies of small molecules on bare MgO, TiO₂ and ZnO, r²SCAN+rVV10 passed our check. It missed them by 0.12 eV on average (20% of their mean), always binding too strongly, and changes between like cases by 0.08 eV (23%). The other methods' errors in the energies were 9% in rev-vdW-DF2, 17% in RPBE-D3, 24% in HSE06-D3 and 19% in ωB97M-V. None of those adsorbates had Al, so this case counts as unchecked. In 76 adsorptions of molecules on silicon and, less often, its oxide and nitride, mostly weak ones, the mean differences from our values corrected to CCSD(T) were 8% (0.05 eV) for r²SCAN+rVV10, 10% for rev-vdW-DF2, 12% for ωB97M-V, 15% for RPBE-D3 and 17% for HSE06-D3. In 70 random cases, two searches that were at least as thorough as this one differed by over 0.05 eV in five (by up to 1.2 eV, or about 50%), and in a sixth only one of them found a minimum with the molecule whole. So a lower structure is missed in a few per cent or more. In 25 cases, 1.3 to 2 times the area moved the energy by 0.02 eV on average (1%), and 0.19 at most. In 27 cases on nine crystalline faces, a slab half as thick again moved it by 0.01 eV on average (1%) and 0.08 at most, but on rutile TiO₂(110) the thickness moved it by up to 0.3 eV (12%).", "notes": ["Binding on this face changes with the number of layers. On the bare slab, split water is bound about 0.1 eV (6%) more weakly than with five or six.", "The energies count from a single molecule, but its vapour can be largely dimers or larger clusters, from which it would bind less strongly."], "doubts": ["Some of these results are doubtful; see the notes after them."], "adsorption_energy_eV": {"r²SCAN+rVV10": -2.46, "rev-vdW-DF2": -2.32, "RPBE-D3": -2.07, "HSE06-D3": null}, "why_null": {"HSE06-D3": "It was run only on the first mesh, which is too coarse for this state."}, "agreement": "The 3 functionals agree on the sign. They span 0.39 eV, or 16% of r²SCAN+rVV10's value.", "energy_from_the_free_adsorbate_on_the_first_mesh_which_is_too_coarse_eV": {"r²SCAN+rVV10": -2.76, "rev-vdW-DF2": -2.62, "RPBE-D3": -2.36, "HSE06-D3": -2.58}, "lower_product_from_another_start": {"about": "So in r²SCAN+rVV10 the whole adsorbate is at best metastable. The barrier to this wasn't calculated and may be high, and other products may lie lower.", "mesh": "This state may have a partly filled band, so it and the clean slab also had single points with a Γ-centred 3×3 mesh. Those raise its energy in r²SCAN+rVV10 by 0.89 eV (16% of the first value), and give the values here. A rise from filling a band belongs to this coverage, and would be smaller for a more dilute adsorbate.", "binding": "It is split into C2H5Al (bonded to the surface's O) and C4H10 (with no bond to the surface). Within the adsorbate 2 Al–C bonds opened and 1 C–C bond formed.", "energy_from_the_same_zero_eV": {"r²SCAN+rVV10": -4.64, "rev-vdW-DF2": -4.9, "RPBE-D3": -4.54, "HSE06-D3": null}, "why_null": {"HSE06-D3": "It was run only on the first mesh, which is too coarse for this state."}, "the_same_on_the_first_mesh_which_is_too_coarse_eV": {"r²SCAN+rVV10": -5.53, "rev-vdW-DF2": -5.79, "RPBE-D3": -5.43, "HSE06-D3": -5.44}}, "log10_of_the_desorption_rate_per_s": {"about": "Only an estimate, which takes the binding energy for the barrier. Its prefactor of 1e16 per second is assumed, and could be off by two or three powers of ten. Each 0.1 eV of error in the energy is about another, and r²SCAN+rVV10 mostly binds too strongly, so the true rate is probably higher, and may lie outside the range. A reaction may come first.", "150 °C": {"r²SCAN+rVV10": -13, "range_over_the_functionals": [-13, -9]}, "300 °C": {"r²SCAN+rVV10": -6, "range_over_the_functionals": [-6, -2]}}, "in_r²SCAN+rVV10": {"geometry": {"about": "A bond here is a distance within 0.4 Å of the sum of two covalent radii, or 0.3 Å with H.", "binding": "Its Al is bonded to 1 O of the surface.", "bonds_to_the_surface": {"adsorbate Al (which had bonds to 3 C) to surface O (which had bonds to 2 Sn)": {"ang": [1.77], "bond_index_ICOBI": [0.62]}}, "height_of_its_lowest_Al_over_the_outermost_O_ang": 1.73, "its_most_changed_bonds_free_and_adsorbed_ang": {"Al–C": [[1.963, 2.28], [1.963, 1.975], [1.963, 1.975]], "C–C": [[1.534, 1.48], [1.534, 1.529], [1.534, 1.529]], "C–H": [[1.092, 1.106], [1.092, 1.106], [1.099, 1.087], [1.099, 1.091]]}, "angles_free_and_adsorbed_deg": {"at its bonded Al": [[119.9, 120.0, 120.1], [98.7, 104.6, 128.0]]}, "largest_move_in_the_slab_but_for_H_ang": {"Sn": 0.15}, "shortest_distance_to_its_periodic_images_ang": 5.63}, "parts_of_the_energy_on_the_first_mesh_eV": {"straining_the_slab": 0.56, "straining_the_adsorbate": 1.86, "between_its_periodic_images_without_the_slab": 0.0, "joining_the_two_in_those_shapes": -5.18}, "rVV10's_term_within_the_whole_eV": -0.61, "bader_charges_e": {"net_on_the_adsorbate's_atoms": 0.92, "at_its_closest_bonds_before_and_after": {"adsorbate Al (which had bonds to 3 C)": [2.32, 2.38], "surface O (which had bonds to 2 Sn)": [-1.22, -1.48]}}, "dipole_of_the_free_adsorbate_debye": 0.01, "shift_of_the_vacuum_level_on_adsorption_eV": -1.76, "moments_muB": {"free_adsorbate": 0.0, "clean_slab": 0.0, "slab_with_the_adsorbate": 0.0, "of_which_on_the_adsorbate_by_hirshfeld": 0.96, "largest_on_an_atom_of_the_slab": {"Sn": -0.04}}, "structure": {"about": "In Å, from the slab's nearest atom, with z along the outward normal.", "cell_ang": [[11.709, 0.0, 0.0], [4.018, 10.997, 0.0], [0.0, 0.0, 34.0]], "adsorbate": ["Al -0.34 -0.18 1.73", "C 1.42 -2.63 1.79", "C 0.12 -2.02 2.30", "H 2.27 -2.42 2.44", "H 1.38 -3.72 1.66", "H 1.71 -2.20 0.82", "H 0.05 -2.16 3.39", "H -0.74 -2.55 1.88", "C -1.90 2.34 1.79", "C -1.94 0.87 2.21", "H -1.40 2.47 0.82", "H -2.89 2.81 1.72", "H -1.31 2.95 2.48", "H -2.19 0.79 3.27", "H -2.73 0.34 1.66", "C 2.56 0.47 2.83", "C 1.25 1.13 2.71", "H 2.58 -0.30 3.61", "H 2.89 0.05 1.88", "H 3.32 1.22 3.10", "H 1.13 1.84 1.89", "H 0.69 1.35 3.62"], "nearest_atoms_of_the_slab": ["O 0.00 0.00 0.00", "O 2.60 1.84 -0.01", "Sn 1.94 -2.75 -1.56", "Sn -1.93 2.77 -1.56", "O 0.12 2.63 -1.30", "O 2.51 -0.79 -1.29", "O -2.57 -1.80 -0.02", "O -0.10 -2.61 -1.32", "O -2.49 0.81 -1.31", "O -1.31 4.70 -1.26", "O 1.32 -4.68 -1.26", "O 3.96 -2.83 -1.26", "O -3.95 2.85 -1.25", "Sn 1.36 0.95 -1.28", "Sn -1.34 -0.93 -1.32", "O -3.84 5.51 0.01", "Sn -4.54 0.93 -1.57", "Sn 0.71 4.59 -1.58"]}}, "orbital_levels_from_the_vacuum_eV": {"about": "A thin slab's edges differ from a thick crystal's, and may be those of either face. An empty level within 1.2 eV of the vacuum is left out.", "r²SCAN+rVV10": {"clean_slab_over_the_whole_zone": {"highest_filled": -7.83, "lowest_empty": -6.4}, "free_adsorbate": {"highest_filled": -5.91}, "with_the_adsorbate_on_the_mesh": {"highest_filled": -4.96, "lowest_empty": -4.9, "shares_of_those_on_the_adsorbate": [0.03, 0.03]}}, "HSE06": {"clean_slab_over_the_whole_zone": {"highest_filled": -8.64, "lowest_empty": -6.22}, "free_adsorbate": {"highest_filled": -6.54}, "with_the_adsorbate_on_the_mesh": {"highest_filled": -4.92, "lowest_empty": -4.72, "shares_of_those_on_the_adsorbate": [0.03, 0.02]}}}, "notes_on_the_results": {"doubts": ["In RPBE, the slab with the adsorbate ended with another spin than that in which it was relaxed.", "In HSE06, the DFT code gave the warning gap_may_close for the slab with the adsorbate.", "With the adsorbate the slab has little or no gap in r²SCAN+rVV10, so the energy may depend more than usual on the cell, the mesh and the functional.", "In the product from another start the highest filled level lies on the slab, and in HSE06 is 1.9 eV above that of the clean one, when both are counted from the vacuum on the slab's far side. That is close to the clean one's gap on the relaxations' mesh (2.4 eV), given that a transfer of charge also shifts the bands. So electrons have probably gone into the slab's conduction band. That energy may then depend more than usual on the coverage and the functional, and a self-trapped state, which could be lower, wasn't searched for."]}, "runs_below": "They are those on the slab with its adsorbate, and any that ran out of memory. The references' had like inputs, and are left out with their warnings. The first steps were stopped after six on purpose, which the DFT code can call a failure.", "run_times": ["relaxations with a learned potential, and not DFT (166 atoms): 66 s on one shared H100.", "search for poses with the learned potential PET-MAD-S 1.6.0 and D3 (166 atoms): 1,214 s on 16 vCPUs (Intel Xeon).", "r²SCAN+rVV10 first steps from several poses in the DFT code, 3 runs (166 atoms): 349 to 600 s each on 8 vCPUs (AMD EPYC).", "r²SCAN+rVV10 relaxation, 5 runs (166 atoms): 57 to 1,955 s each on 8 vCPUs (AMD EPYC).", "run in the DFT code that needed more memory, 3 runs: 131 to 1,058 s each on 8 vCPUs (AMD EPYC).", "r²SCAN+rVV10 single point, 3 runs (166 atoms): 149 to 1,090 s each on 16 vCPUs (AMD EPYC, Intel Xeon).", "r²SCAN+rVV10 single point (166 atoms): 803 s on 8 vCPUs (AMD EPYC).", "rev-vdW-DF2 and RPBE single points, 2 runs (166 atoms): 91 to 520 s each on 8 vCPUs (AMD EPYC, Intel Xeon).", "HSE06 single point (166 atoms): 1,735 s on 16 vCPUs (Intel Xeon).", "HSE06 single point (166 atoms): 739 s on 8 vCPUs (AMD EPYC).", "ωB97M-V single point (166 atoms): 1,627 s on 16 vCPUs (Intel Xeon).", "r²SCAN+rVV10 single point (166 atoms): 878 s on 32 vCPUs (Intel Xeon).", "rev-vdW-DF2 single point (166 atoms): 1,001 s on 32 vCPUs (Intel Xeon).", "RPBE single point (166 atoms): 665 s on 32 vCPUs (Intel Xeon).", "rev-vdW-DF2 single point (166 atoms): 231 s on 16 vCPUs (Intel Xeon).", "RPBE single point (166 atoms): 132 s on 16 vCPUs (Intel Xeon)."]}